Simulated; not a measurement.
{"property": "migration barrier of a dopant or an impurity", "host": "Y3Al5O12", "host_structure": "garnet", "guest": "N", "defect": "interstitial N", "charge": 3, "unpaired_electrons": 0, "choice_of_charge": "A rough first look in r²SCAN tried the charges +3, +1, −1 and −3. This one was taken as the lowest of those over part of the gap. It needn't be the stable one at a given Fermi level.", "definition": "The highest point of the lowest path that was found on which the guest can travel without end in at least one direction, counted from the defect's lowest form (a form is a relaxed local minimum), at a fixed charge and spin. As for diffusion in equilibrium, the path needn't pass through that form, though a guest that starts there has to get out of it first. The guest may take a host atom's site while that atom stays beside it (within 3.3 Å for the lowest form, unless the path has a lower one, and about 4.7 Å on the way, or 0.3 Å more in the larger cell). It leaves out the energy to form the defect, and any trapping at others.", "method": "Plane-wave PAW DFT in our DFT code, on the host's r²SCAN lattice, with the supercell fixed and all atoms free. Forms were relaxed from many starts and joined by climbing-image elastic bands, in r²SCAN at 420 eV, in 80 sites with one mean-value k-point. The search then went on from its low forms and hops in 320 sites with the Γ point. In all it took 182 relaxations and 156 bands in r²SCAN. r²SCAN's barrier is from single points on the deciding structures, at 520 eV with one mean-value k-point. HSE06's adds to each of those the change from r²SCAN to HSE06 in the 80-site cell, where both relaxed the forms and the bands. HSE06 had no search of its own. The barrier has no spin polarisation. Single points at 420 eV, with the searches' k-points, then tested the lowest form and the highest saddle against r²SCAN's triplet and, if that lay under 2.5 eV above, against a start with opposite spins. Warnings about magnetism can come from those. A charged cell has a uniform background, and no correction, which would nearly cancel in a barrier. There is no zero-point, thermal, spin–orbit or added dispersion term.", "known_errors": "Against measured barriers of interstitials, r²SCAN missed 13 in covalent semiconductors, mostly silicon, by 0.11 eV on average (at worst 0.75 too low); 5 of H, Li and He in TiO₂, SnO₂ and In₂O₃ by 0.42 eV on average (at worst 1.15 too low); and 10 loosely measured ones, most in nitrides, by 0.43 eV on average (at worst 1.15 too low). HSE06 did about as well. None was of a halogen or in HfO₂, ZrO₂ or Al₂O₃, and a measured barrier can include trapping or be along a harder direction. The search can miss a lower form or path. A second one, with other random starts and twice the effort, moved 3 of 97 barriers by over 0.1 eV. VASP, on the same structures, came within 0.02 eV of 18 r²SCAN barriers of closed-shell defects in hosts with a gap, on average, and 0.11 at worst.", "migration_barrier_eV": {"r2SCAN": 1.04, "HSE06": 1.31}, "r2SCAN_barrier_is_for_travel": "in all three dimensions", "directions": {"about": "These are r²SCAN's as relaxed, and those by extent count from form A. Directions and planes are in the conventional cell, and stand for their equivalents, which together may span more dimensions than one path does. All but the lowest had a lighter search, and so are upper bounds.", "r2SCAN_barriers_by_extent_of_travel_eV": {"in all three dimensions": 1.05}, "if_it_never_rests_on_a_host_site": {"r2SCAN_barrier_eV": 0.99, "from_a_form_whose_r2SCAN_energy_is_eV": 0.05, "which_is": "N between the sites. Nearest to the guest are 2 O at 1.24 to 1.28 Å."}}, "path": {"about": "Structures and energies here are r²SCAN's as relaxed, before the final single points, and energies count from form A. A letter stands for all of a form's copies by symmetry, and a hop may be taken either way. Up to five of the lowest forms are listed, with those on the path. Other atoms than those named may lie well off their sites.", "forms": {"A": {"r2SCAN_energy_eV": 0.0, "is": "N 0.5 Å from a site of Al, with a displaced Al atom 2.0 Å from it. Nearest to the guest are 2 O at 1.24 to 1.27 Å and 1 Al at 2.02 Å."}, "B": {"r2SCAN_energy_eV": 0.05, "is": "N between the sites. Nearest to the guest are 2 O at 1.24 to 1.28 Å."}, "C": {"r2SCAN_energy_eV": 0.11, "is": "N between the sites, with a displaced Al atom 2.6 Å from it. Nearest to the guest are 2 O at 1.26 to 1.31 Å."}, "D": {"r2SCAN_energy_eV": 0.11, "is": "N between the sites, with a displaced Al atom 2.7 Å from it. Nearest to the guest are 2 O at 1.26 to 1.27 Å."}, "E": {"r2SCAN_energy_eV": 0.35, "is": "N 0.7 Å from a site of Al, with a displaced Al atom 1.9 Å from it. Nearest to the guest are 2 O at 1.23 to 1.25 Å and 1 Al at 1.95 Å."}, "F": {"r2SCAN_energy_eV": 0.41, "is": "N between the sites, with a displaced Al atom 2.8 Å from it. Nearest to the guest are 2 O at 1.27 to 1.28 Å."}, "G": {"r2SCAN_energy_eV": 1.01, "is": "N between the sites. Nearest to the guest are 2 O at 1.28 Å."}}, "hops": [{"hop": 1, "between": ["C", "A"], "largest_moves": "N by 1.1 Å", "r2SCAN_energies_along_it_eV": [0.11, 0.4, 0.85, 0.5, 0.39, 0.42, 0.0]}, {"hop": 2, "between": ["C", "F"], "largest_moves": "Al by 0.9 Å and O by 0.8 Å", "r2SCAN_energies_along_it_eV": [0.11, 0.52, 0.68, 0.52, 0.41]}, {"hop": 3, "between": ["G", "F"], "largest_moves": "Al by 1.4 Å and N by 0.7 Å", "r2SCAN_energies_along_it_eV": [1.01, 1.05, 0.83, 0.74, 0.66, 0.41], "is_the_highest": true}, {"hop": 4, "between": ["D", "C"], "largest_moves": "Al by 1.4 Å and N by 1.3 Å", "r2SCAN_energies_along_it_eV": [0.11, 0.46, 0.62, 0.72, 0.69, 0.96, 0.66, 0.49, 0.11]}, {"hop": 5, "between": ["D", "B"], "largest_moves": "Al by 0.9 Å and O by 0.8 Å", "r2SCAN_energies_along_it_eV": [0.11, 0.32, 0.45, 0.26, 0.05]}, {"hop": 6, "between": ["C", "B"], "largest_moves": "N by 0.9 Å", "r2SCAN_energies_along_it_eV": [0.11, 0.26, 0.61, 0.22, 0.05]}], "a_sequence_of_hops_that_repeats": [1, 2, 3, 3, 2, 4, 5, 6, 4, 5, 6, 1], "at_the_highest_saddle": "Nearest to the guest are 2 O at 1.25 to 1.31 Å."}, "r2SCAN_as_relaxed_by_sites_in_the_supercell_eV": {"80": 0.97, "320": 1.04, "80, for the larger cell's form and saddle": 0.94}, "structures": {"about": "The cells are the host's r²SCAN ones. The atoms are those within 4.5 Å of the guest, in Å from it, as r²SCAN relaxed them. The saddle needn't lie beside the lowest form.", "space_group": "Ia-3d (230)", "conventional_cell_ang": [[12.009, 0.0, 0.0], [0.0, 12.009, 0.0], [0.0, 0.0, 12.009]], "supercell_ang": [[12.009, 12.009, 0.0], [12.009, -12.009, 0.0], [-12.009, 0.0, -12.009]], "lowest_form": ["N 0.00 0.00 0.00", "O -0.89 -0.45 -0.74", "O 0.92 -0.77 0.41", "Al 0.00 1.97 0.45", "O 1.32 1.86 -0.68", "O -1.42 1.43 1.29", "O 0.82 -2.18 -1.81", "O -0.96 -1.20 2.56", "Al 1.42 -2.67 -0.08", "Y 3.01 0.51 -0.07", "O -0.39 -3.14 0.35", "Y -3.16 0.55 0.07", "Al -1.59 -2.47 1.49", "O -2.80 -1.85 0.34", "Al 1.41 -1.01 -3.01", "Y -1.64 -2.69 -1.51", "Al -1.63 0.58 3.04", "O 0.89 2.94 1.69", "O 0.17 0.15 -3.54", "O -1.03 2.22 -2.59", "O 2.63 0.12 -2.40", "Y 1.44 -1.00 3.15", "O 2.62 0.81 2.34", "Al -1.63 0.56 -3.22", "O 3.15 -1.89 -0.36", "O 0.20 0.90 3.59", "O -0.43 3.67 -0.26", "O 1.94 -2.79 1.76", "Al 1.49 1.96 3.05", "Y 1.47 2.02 -3.04", "Al 1.71 3.65 -0.11", "O -2.11 -1.25 -3.28", "Al -1.69 3.45 -1.51", "O -2.93 2.93 -0.38", "O -3.31 0.85 -2.37", "O -3.39 0.16 2.41", "Y -1.95 3.71 1.60", "O 3.33 2.98 0.35"], "highest_saddle": ["N 0.00 0.00 0.00", "O -1.19 -0.37 0.11", "O 0.29 0.45 -1.20", "Al 1.31 1.88 -0.28", "O 0.87 -2.18 -0.11", "O -0.04 2.28 0.75", "Al -0.04 -1.98 1.37", "O 0.87 -0.88 2.33", "O 2.42 1.01 0.73", "Al -1.90 1.83 1.14", "Al 1.24 -1.69 -2.01", "Y -2.06 0.06 -2.19", "O -0.58 -1.75 -2.45", "O -2.34 1.87 -0.70", "O -1.24 1.18 2.77", "Y 1.20 1.56 2.63", "Y 2.77 -1.41 1.07", "O 2.89 -1.06 -1.35", "O -1.54 -2.68 1.70", "O 1.79 2.78 -1.63", "O -3.04 -1.79 -1.30", "Y -3.38 -1.49 1.10", "O -1.17 1.91 -3.15", "O -3.54 0.95 1.40", "Al -1.81 -2.94 -1.89", "Al -1.77 3.05 -1.93", "O 1.52 -0.83 -3.66", "Y 1.23 1.62 -3.52", "O -1.21 -4.08 -0.70", "Al -1.82 0.06 4.04", "O -0.58 4.19 -1.32", "O 1.82 -3.34 -2.32", "O -2.21 3.47 1.72"]}, "warnings_in_any_run_including_those_set_aside": {"cutoff_below_recommended": "The cutoff of 420 eV is below the recommended 500 eV.", "changed_orbitals": "An atom's p, d or f electrons moved to other orbitals or atoms between two SCF runs.", "neb_end_point": "The last end point is at least 0.279 eV higher than another geometry on the same side of the energy maximum, so the barrier from this end point is underestimated.", "lost_moment": "An atom or the cell lost its initial magnetic moment."}, "run_times": ["a first look at one charge, with several r²SCAN relaxations side by side, in our DFT code (81 atoms): 216 s on 16 vCPUs (AMD EPYC).", "a stretch of the search, which is many r²SCAN relaxations and elastic bands, in our DFT code, 4 runs (81 to 321 atoms): 5,294 to 6,154 s each on 16 vCPUs (AMD EPYC).", "r²SCAN single point, in our DFT code, 2 runs (81 atoms): 12 to 16 s each on 16 vCPUs (AMD EPYC).", "r²SCAN single point, at the higher cutoff and on the finer mesh, in our DFT code, 6 runs (321 atoms): 101 to 150 s each on 16 vCPUs (AMD EPYC).", "relaxations in r²SCAN and then in HSE06, in our DFT code, 3 runs (81 atoms): 82 to 92 s each on 16 vCPUs (AMD EPYC).", "elastic bands in r²SCAN and then in HSE06, with their ends' relaxations, in our DFT code, 3 runs (81 atoms): 399 to 499 s each on 16 vCPUs (AMD EPYC).", "HSE06 single point, in our DFT code (81 atoms): 35 s on 16 vCPUs (AMD EPYC).", "r²SCAN single points that test a closed shell against spin-polarised states, in our DFT code (321 atoms): 413 s on 16 vCPUs (AMD EPYC).", "r²SCAN and HSE06 single points that test a closed shell against spin-polarised states, in our DFT code, 2 runs (81 atoms): 206 to 260 s each on 16 vCPUs (AMD EPYC)."]}